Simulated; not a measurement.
{"formula": "BaRh2Ga9", "space_group": "P6/mmm", "property": "relaxed structure and formation energy", "method": {"name": "r²SCAN", "program": "dft", "known_error": "On alloys and other crystals with few anions or none in our tests, it missed measured formation enthalpies by 0.05 eV per atom and volumes by 1.5% on average. Its competing phases and elements may have used any of our builds. Put on one zero, their energies agreed within 0.13 meV per atom in nine of ten, but about one magnetic run in fifty ended in another state."}, "notes": ["A learned potential took the relaxation's first steps, and DFT finished it. No distortion of lower symmetry was looked for, except any that an order of spins or orbitals brings, so the crystal may be unstable against one.", "The hull is built from a list of measured and predicted phases of these elements, in the same method. Most of those were relaxed by a learned potential and then loosely by DFT, which in a few left the potential's cell as it was.", "In our tests the cohesive energies of 22 transition metals missed by 0.4 eV per atom on average, and a compound carries its elements' errors in proportion.", "The states at the Fermi level are averaged over about 0.1 eV.", "A label such as Ga1 counts that element's sites, in the structure's order.", "The formation energy is relative to bcc Ba, fcc Rh and α-Ga.", "Our list of phases has no other structure of this formula, so none was compared."], "values": {"formation_energy_eV_per_atom": -0.489, "energy_above_hull_meV_per_atom": 17, "cohesive_energy_eV_per_atom": 3.69, "band_gap_eV": 0.0, "states_at_fermi_level_per_eV_per_atom": 0.15, "unenhanced_sommerfeld_coefficient_mJ_per_K2_per_mol_of_atoms": 0.34, "density_g_per_cm3": 7.1, "volume_Å3_per_atom": 18.92, "magnetic_order": "none", "dimensions_of_bonding": 3, "is_polar": false, "nearest_neighbours_Å": {"Rh–Ga": 2.33, "Ba–Ga": 3.52}, "neighbours": {"Ba": "12 Ga at 3.52 Å and 2 Ba at 4.01 Å", "Rh": "9 Ga (3 at 2.33 and 6 at 2.68 Å)", "Ga1": "2 Rh at 2.33 Å (180° apart) and 8 Ga at 2.91 Å", "Ga2": "2 Rh at 2.68 Å, 8 Ga (2 at 2.90, 4 at 2.91 and 2 at 3.07 Å) and 2 Ba at 3.52 Å"}, "lowest_mixture_of_other_formulas": [{"formula": "BaGa4", "space_group": "I4/mmm", "share_of_atoms": 0.417, "formation_energy_eV_per_atom": -0.509, "structure_is_from": "the Materials Project"}, {"formula": "RhGa3", "space_group": "Cmcm", "share_of_atoms": 0.333, "formation_energy_eV_per_atom": -0.449}, {"formula": "RhGa2", "space_group": "Pnma", "share_of_atoms": 0.25, "formation_energy_eV_per_atom": -0.578, "structure_is_from": "OQMD"}], "energy_above_that_mixture_meV_per_atom": 17}, "structure": {"cell": {"a": 8.087, "c": 4.009}, "sites": [["Ba", "1a", 0, 0, 0], ["Rh", "2c", "1/3", "2/3", 0], ["Ga", "3f", 0.5, 0, 0], ["Ga", "6m", 0.2068, 0.4136, 0.5]], "relaxed_in": "r²SCAN", "before_relaxation": {"source": "a calculated one from the Alexandria database", "space_group": "P6/mmm", "cell": {"a": 8.21, "c": 4.017}, "sites": [["Ba", "1a", 0, 0, 0], ["Rh", "2c", "1/3", "2/3", 0], ["Ga", "3f", 0.5, 0, 0], ["Ga", "6m", 0.2056, 0.4112, 0.5]]}}, "notes_on_the_results": {"notes": ["No moments survive from a start with parallel spins."]}, "run_times": {"relaxation_and_ground_state": ["The learned potential PET-MAD, first guess at the structure, which DFT may not use (12 atoms): 13 s on 4 vCPUs (Intel Xeon).", "r²SCAN single point, 4 runs (12 atoms): from 10 s (225 k-points, light settings) to 21 s (432 k-points) on 4 vCPUs (AMD EPYC), summing to 62 s.", "r²SCAN relaxation (12 atoms, 225 k-points, 5 steps): 8 s on 16 vCPUs (AMD EPYC).", "r²SCAN single point with band energies (12 atoms, 250 k-points, bands at 98 k-points): 14 s on 16 vCPUs (AMD EPYC).", "Together these used 11 vCPU-minutes."]}}